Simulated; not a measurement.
{"molecule": "La(OAc)3", "what": "How tris(acetato)lanthanum ionises, takes up an electron and breaks into ions, in the gas", "formula": "C6H9LaO6", "ligands": {"OAc": "acetato"}, "about": "Each species is calculated as one molecule in vacuum, in its lowest form found. Molecules are chosen to fill series, and some have never been made.", "series": ["The ions of M(OAc)3, in the gas", "The ions of LaX3, in the gas", "Ions by the loss of OAc from M(OAc)3, in the gas", "Ions by the loss of X from LaX3, in the gas"], "method": {"program": "PySCF 2.15.1, with density fitting. Our own code converges most of its orbitals, by direct minimisation, moves the atoms, and does some of its sums in a faster order.", "structures": "Relaxed in ωB97X-D3(BJ) and def2-TZVP (def2-SVP on C and H past 12 atoms), with core potentials beyond Kr, and with diffuse s and p functions for an anion. Differences of its forces gave the harmonic vibrations. Hirshfeld's charges and spins rest on spherical, spin-restricted Hartree–Fock atoms in their ground configurations, with fractional fillings.", "search": "A neutral's shapes, conformers and spins were searched with the learned potential OrbMol-v2, and then with DFT. Each ion was relaxed in its likely spins, first in def2-SVP, from the neutral's structure, from forms that the potential proposed and, with up to 8 atoms, from stretched and bent ones. It's the lowest form that any start reached, even if its bonds changed. Other isomers weren't searched for, and may lie lower.", "energies": "Differences of single points on those structures, with all electrons and scalar relativity (X2C), in x2c-TZVPPall with diffuse s, p and d functions (on H, x2c-TZVPall with a diffuse s). Each electronic state is the lowest found in ωB97X-D3(BJ), and the other methods start from it. Open shells are unrestricted, and so is a singlet where that was found to lower it. The main method is ωB97M-V, whose VV10 term is added after convergence, and B2GP-PLYP is a double hybrid. Each species has the spin that is lowest in ωB97M-V, unless all three other functionals put another lower. PBE0, and r²SCAN more so, tend to spread a hole or an extra electron too widely, which makes such ions too stable. An anion counts only if it holds its electron, in ωB97M-V and at its own structure, since the energy of one that doesn't depends on the basis.", "shared_terms": "Every method's value includes the same spin–orbit shift, from two-component X2C with Boettger's screening, in a split-valence basis, with 30% exact and 70% non-collinear Slater exchange, whose spin part is scaled where a transition metal's spin would otherwise change. In tests that scaling itself lowered a state by up to 0.14 eV (2% of an ionisation energy), and which states had it isn't recorded. The shift can also miss much of a degenerate level's lowering, which matters most in small radicals of heavy metals. Adiabatic values and thresholds are for 0 K, with the same unscaled zero-point energies. Vertical ones have none. An affinity is positive where the anion lies below the neutral.", "neutrals_whose_search_was_refined_in_PBE0-D3(BJ)_in_dft": ["La(OAc)3", "La(OAc)2", "OAc"]}, "checks_against_measurements": ["On 24 measured vertical ionisation energies of transition metals' compounds (d⁰ and d¹⁰ halides and oxides, metallocenes and two carbonyls), ωB97M-V is off by a mean of 0.22 eV (2.3%), which passes the limit of 5% that was set beforehand, as do its trends. It had no case like this one, so this counts as unchecked.", "On 23 measured adiabatic ionisation energies of transition metals' compounds (small oxides, carbonyls, Cp compounds and three monofluorides), ωB97M-V is off by a mean of 0.22 eV (2.9%), which passes the limit of 5% that was set beforehand, as do its trends. It had no case like this one, so this counts as unchecked.", "On 36 measured adiabatic electron affinities of transition metals' compounds (mostly oxides and carbonyls, with only two halides), ωB97M-V is off by a mean of 0.20 eV (9.8%), which passes the limit of 12% that was set beforehand, as do its trends. It had no case like this one, so this counts as unchecked.", "On 14 measured vertical detachment energies (two thirds of them of metal halides' closed-shell anions), ωB97M-V is off by a mean of 0.13 eV (2.7%), but that is too few to judge. It gave no value for 1 more. Its mean signed error is -2.0%, and its largest is 0.22 eV. Its differences between related molecules are 17% off, and 5 of the 5 that are clearly not zero have the right sign. The other methods' mean errors are PBE0-D3(BJ) 11.1% on 14, r²SCAN-D4 15.0% on 14, B2GP-PLYP-D3(BJ) 5.4% on 14, CCSD(T) 1.2% on 14.", "On 16 measured thresholds of dissociative ionisation (of halomethanes, three hydrides and three carbonyls), ωB97M-V is off by a mean of 0.25 eV (2.1%), which passes the limit of 3% that was set beforehand, as do its trends. It had no case like this one, so this counts as unchecked.", "Vertical affinities and the other thresholds have no check of their own."], "check_of_the_search": "120 of these molecules, of up to 25 atoms, were drawn at random and calculated again from other starts, with twice the search. Of 63 main-group ones, 59 kept their ionisation energies and adiabatic affinity within 0.05 eV (about 0.5% of an ionisation energy), and in 1 a value changed by over 0.2 eV or only one search found the ion. Of 57 with a transition metal, 54 kept their ionisation energies and adiabatic affinity within 0.05 eV (about 0.5% of an ionisation energy), and in none a value changed by over 0.2 eV or only one search found the ion.", "check_in_a_second_code": "Psi4 1.11 repeated ωB97M-V's single points for 56 small molecules drawn at random, from its own first guess and with no search for the electronic state. Of 99 adiabatic ionisation energies and affinities, 88 agree within 0.02 eV (about 0.2% of an ionisation energy, or 1% of an affinity), and 9 differ by over 0.1 eV. In 8 of those Psi4's total energies are the higher, as they would be if it stopped in a higher state. The median difference is 0.3 meV. ", "doubts": ["Some of these results are doubtful; see the notes after them."], "ionisation": {"vertical_ionisation_energy": {"eV": {"ωB97M-V": 10.51, "PBE0-D3(BJ)": 9.71, "r²SCAN-D4": 9.08, "B2GP-PLYP-D3(BJ)": 10.76}, "agreement": "They agree on its sign, and span 1.68 eV (16% of ωB97M-V's).", "of_which_eV": {"spin–orbit": 0.0}}, "adiabatic_ionisation_energy": {"the_ion_is": "rearranged", "eV": {"ωB97M-V": 9.41, "PBE0-D3(BJ)": 9.22, "r²SCAN-D4": 9.15, "B2GP-PLYP-D3(BJ)": 9.49}, "agreement": "They agree on its sign, and span 0.34 eV (4% of ωB97M-V's).", "of_which_eV": {"zero-point": -0.05, "spin–orbit": -0.01}}, "the_ion's_relaxation_from_the_neutral's_structure_in_ωB97M-V_eV": -1.05, "the_orbital_that_is_emptied_in_ωB97M-V": {"percent_on": {"O 2p": 94}, "rms_radius_Å": 2.7, "without_that_electron_it_is_a": "doublet"}, "notes": ["La(OAc)3⁺ has 1 stretched or broken La–O bond (4.39 Å).", "A spectrum is unlikely to show the adiabatic value, since that form is so unlike the neutral, and a barrier may lie between them.", "In the search's def2-SVP, the lowest form with the neutral's bonds is a doublet 0.2 eV higher, which may not be a minimum."]}, "attachment": {"adiabatic_electron_affinity": {"eV": {"ωB97M-V": -0.2, "PBE0-D3(BJ)": -0.1, "r²SCAN-D4": -0.03, "B2GP-PLYP-D3(BJ)": -0.09}, "agreement": "They leave its sign open, as one is within 0.05 eV of zero, and span 0.17 eV (85% of ωB97M-V's).", "of_which_eV": {"zero-point": 0.02, "spin–orbit": 0.0}}, "anion's_vertical_detachment_energy": {"eV": {"ωB97M-V": 0.5, "PBE0-D3(BJ)": 0.66, "r²SCAN-D4": 0.64, "B2GP-PLYP-D3(BJ)": 0.62}, "agreement": "They agree on its sign, and span 0.16 eV (32% of ωB97M-V's).", "of_which_eV": {"spin–orbit": 0.0}}, "the_extra_electron's_orbital_in_the_relaxed_anion_in_ωB97M-V": {"percent_on": {"La 6s": 39, "La 5d": 23, "beyond the free atoms' filled and partly filled shells": 33}, "rms_radius_Å": 3.2, "without_that_electron_it_is_a": "singlet"}, "notes": ["At the neutral's structure, La(OAc)3⁻ isn't bound in these calculations, so no vertical affinity is given.", "In ωB97M-V the anion lies above the neutral and a free electron, so it's at best metastable."]}, "breaking": {"a_threshold_is": "The least energy that an electron has to bring, for two parts at rest in their lowest forms. An ion can appear later than that, since no barrier or rate of breaking is calculated, and attachment happens only at the molecule's resonances, which aren't calculated either. A negative threshold means that the step gives out energy. To break a bond into neutrals or an ion pair, an electron usually has to excite the molecule first, which can take several eV more than the energy given. Only the breaks that are listed were calculated, and another, such as one within a ligand or the loss of H2 or HX, may need less.", "breaks": [{"parts": [{"species": "La(OAc)2", "name": "bis(acetato)lanthanum", "spins": {"La(OAc)2": "doublet", "La(OAc)2⁺": "singlet", "La(OAc)2⁻": "singlet"}, "in_ωB97M-V_eV": {"adiabatic ionisation energy": 4.81, "adiabatic electron affinity": 0.38}}, {"species": "OAc", "name": "the neutral radical of the acetato ligand", "spins": {"OAc": "doublet", "OAc⁺": "singlet", "OAc⁻": "singlet"}, "in_ωB97M-V_eV": {"adiabatic ionisation energy, to OAc⁺ (rearranged)": 7.61, "adiabatic electron affinity": 3.23}, "notes": ["OAc⁺ has 1 stretched or broken C–C bond (2.47 Å) and 1 new C–O contact at a bonding distance (1.56 Å).", "In the search's def2-SVP, the lowest form with the neutral's bonds is a triplet 3.3 eV higher, which may not be a minimum."]}], "thresholds": [{"bond dissociation energy at 0 K": "La(OAc)3 → La(OAc)2 + OAc", "eV": {"ωB97M-V": 6.11, "PBE0-D3(BJ)": 5.72, "r²SCAN-D4": 5.53, "B2GP-PLYP-D3(BJ)": 6.02}, "agreement": "They agree on its sign, and span 0.58 eV (9% of ωB97M-V's).", "of_which_eV": {"zero-point": -0.1, "spin–orbit": -0.02}}, {"dissociative ionisation": "e⁻ + La(OAc)3 → La(OAc)2⁺ + OAc + 2 e⁻", "eV": {"ωB97M-V": 10.92, "PBE0-D3(BJ)": 10.62, "r²SCAN-D4": 10.44, "B2GP-PLYP-D3(BJ)": 10.93}, "agreement": "They agree on its sign, and span 0.49 eV (4% of ωB97M-V's).", "of_which_eV": {"zero-point": -0.1, "spin–orbit": 0.01}, "dissociation_energy_of_La(OAc)3⁺_into_these_in_ωB97M-V_eV": 1.51}, {"dissociative ionisation": "e⁻ + La(OAc)3 → La(OAc)2 + OAc⁺ (rearranged) + 2 e⁻", "eV": {"ωB97M-V": 13.72, "PBE0-D3(BJ)": 13.59, "r²SCAN-D4": 13.55, "B2GP-PLYP-D3(BJ)": 13.65}, "agreement": "They agree on its sign, and span 0.17 eV (1% of ωB97M-V's).", "of_which_eV": {"zero-point": -0.01, "spin–orbit": -0.02}, "dissociation_energy_of_La(OAc)3⁺_into_these_in_ωB97M-V_eV": 4.3}, {"dissociative attachment": "e⁻ + La(OAc)3 → La(OAc)2⁻ + OAc", "eV": {"ωB97M-V": 5.73, "PBE0-D3(BJ)": 5.44, "r²SCAN-D4": 5.21, "B2GP-PLYP-D3(BJ)": 5.58}, "agreement": "They agree on its sign, and span 0.52 eV (9% of ωB97M-V's).", "of_which_eV": {"zero-point": -0.13, "spin–orbit": 0.0}, "dissociation_energy_of_La(OAc)3⁻_into_these_in_ωB97M-V_eV": 5.52}, {"dissociative attachment": "e⁻ + La(OAc)3 → La(OAc)2 + OAc⁻", "eV": {"ωB97M-V": 2.88, "PBE0-D3(BJ)": 2.7, "r²SCAN-D4": 2.67, "B2GP-PLYP-D3(BJ)": 2.86}, "agreement": "They agree on its sign, and span 0.21 eV (7% of ωB97M-V's).", "of_which_eV": {"zero-point": -0.07, "spin–orbit": -0.02}, "dissociation_energy_of_La(OAc)3⁻_into_these_in_ωB97M-V_eV": 2.67}, {"ion pair": "e⁻ + La(OAc)3 → La(OAc)2⁺ + OAc⁻ + e⁻", "eV": {"ωB97M-V": 7.69, "PBE0-D3(BJ)": 7.6, "r²SCAN-D4": 7.57, "B2GP-PLYP-D3(BJ)": 7.77}, "agreement": "They agree on its sign, and span 0.20 eV (3% of ωB97M-V's).", "of_which_eV": {"zero-point": -0.06, "spin–orbit": 0.01}}]}], "notes": ["In ωB97M-V the lowest dissociative ionisation here is e⁻ + La(OAc)3 → La(OAc)2⁺ + OAc + 2 e⁻, at 10.92 eV. It's the lowest in the other methods too.", "In ωB97M-V the lowest dissociative attachment here is e⁻ + La(OAc)3 → La(OAc)2 + OAc⁻, at 2.88 eV. It's the lowest in the other methods too."]}, "structures": [{"species": "La(OAc)3", "spin": "singlet", "in_ωB97X-D3(BJ)": {"parts": [{"part": "La", "count": 1, "Hirshfeld_charge_e": 0.96}, {"part": "OAc", "count": 3, "distances_Å": {"La–O": [2.462, 2.463]}, "Hirshfeld_charge_e": -0.32}], "angles_degrees": {"O–La–O": [53, 101, 102, 127]}, "zero_point_energy_eV": 4.17, "atoms_Å": "La 0.000 0.000 0.000; O 1.327 -1.042 -1.794; C 1.832 0.067 -2.160; C 2.827 0.100 -3.290; O 1.523 1.146 -1.559; H 2.636 -0.720 -3.994; H 3.832 -0.041 -2.861; H 2.804 1.074 -3.796; O 0.631 -1.377 1.941; C 0.940 -0.364 2.648; C 1.407 -0.559 4.067; O 0.828 0.812 2.174; H 0.517 -0.589 4.715; H 1.936 -1.515 4.168; H 2.037 0.282 4.384; O -2.253 -0.850 -0.512; C -2.772 0.313 -0.495; C -4.251 0.472 -0.733; O -2.055 1.336 -0.252; H -4.481 1.486 -1.082; H -4.769 0.304 0.225; H -4.606 -0.285 -1.445"}}, {"species": "La(OAc)3⁺", "spin": "doublet", "⟨S²⟩_in_ωB97M-V": 0.75, "starts_relaxed": {"by the learned potential": 28, "by DFT": 3}, "in_ωB97X-D3(BJ)": {"parts": [{"part": "La", "count": 1, "Hirshfeld_charge_e": 1.12, "Hirshfeld_spin": 0.0}, {"part": "OAc", "count": 1, "distances_Å": {"La–O": [2.475, 4.389]}, "Hirshfeld_charge_e": 0.32, "Hirshfeld_spin": 1.0}, {"part": "OAc", "count": 2, "distances_Å": {"La–O": [2.386, 2.389]}, "Hirshfeld_charge_e": -0.22, "Hirshfeld_spin": 0.0}], "angles_degrees": {"O–La–O": [18, 55, 102, 105, 109, 113, 114, 117, 121, 123, 129, 130]}, "zero_point_energy_eV": 4.123, "atoms_Å": "La 0.000 0.000 0.000; O 1.557 0.173 -1.916; C 2.320 0.444 -2.853; C 2.974 -0.543 -3.770; O 2.608 1.676 -3.107; H 2.178 -1.114 -4.272; H 3.578 -1.226 -3.152; H 3.611 -0.051 -4.519; O 0.762 -1.508 1.688; C 1.021 -0.564 2.512; C 1.507 -0.868 3.894; O 0.826 0.647 2.143; H 0.623 -0.951 4.548; H 2.040 -1.826 3.914; H 2.132 -0.048 4.271; O -2.126 -0.929 -0.559; C -2.727 0.196 -0.446; C -4.210 0.289 -0.622; O -2.040 1.233 -0.148; H -4.493 1.289 -0.974; H -4.674 0.128 0.365; H -4.568 -0.496 -1.301"}}, {"species": "La(OAc)3⁻", "spin": "doublet", "⟨S²⟩_in_ωB97M-V": 0.75, "starts_relaxed": {"by the learned potential": 28, "by DFT": 3}, "in_ωB97X-D3(BJ)": {"parts": [{"part": "La", "count": 1, "Hirshfeld_charge_e": 0.32, "Hirshfeld_spin": 0.91}, {"part": "OAc", "count": 3, "distances_Å": {"La–O": [2.503, 2.546]}, "Hirshfeld_charge_e": -0.45, "Hirshfeld_spin": 0.03}], "angles_degrees": {"O–La–O": [52, 80, 81, 82, 83, 91, 93, 127, 128, 134, 161]}, "zero_point_energy_eV": 4.149, "atoms_Å": "La 0.000 0.000 0.000; O -0.838 0.515 2.348; C -0.816 -0.706 2.673; C -1.201 -1.105 4.084; O -0.452 -1.612 1.861; H -1.659 -2.104 4.089; H -0.281 -1.144 4.689; H -1.877 -0.359 4.525; O 0.074 -0.194 -2.538; C 0.106 -1.456 -2.485; C 0.191 -2.245 -3.776; O 0.101 -2.085 -1.381; H -0.327 -1.712 -4.585; H 1.255 -2.335 -4.050; H -0.222 -3.254 -3.642; O -1.215 2.118 -0.533; C -2.334 1.541 -0.677; C -3.534 2.375 -1.083; O -2.474 0.293 -0.521; H -3.516 2.487 -2.179; H -4.469 1.875 -0.795; H -3.470 3.377 -0.636"}}], "notes_on_the_results": {"doubts": ["In B2GP-PLYP-D3(BJ), La(OAc)3⁺ at the neutral's structure slid away from the electronic state that it started in.", "In r²SCAN-D4 the adiabatic ionisation energy is above the vertical one, by up to 0.12 eV in electronic energy, which a method's own lowest structures and states couldn't give. These are single points on ωB97X-D3(BJ)'s, so at least one of the two values is poor there."]}, "run_times": ["ωB97X-D3(BJ) relaxations of a neutral species, with its vibrations, and its single points in four functionals and with spin–orbit coupling, and its ions at that structure, its Hartree–Fock orbitals and its dipole in small fields, in PySCF (22 atoms): 1,781 s on 16 vCPUs (AMD EPYC).", "search over the ions' shapes, conformers and spins, with the learned potential OrbMol-v2, 3 runs (7 to 22 atoms): 53 to 122 s each on 4 vCPUs (AMD EPYC).", "ωB97X-D3(BJ) relaxations of a cation, with its vibrations, and its single points in four functionals and with spin–orbit coupling, in PySCF (22 atoms): 3,712 s on 16 vCPUs (AMD EPYC).", "ωB97X-D3(BJ) relaxations of an anion, with its vibrations, and its single points in four functionals and with spin–orbit coupling, in PySCF (22 atoms): 3,020 s on 16 vCPUs (Intel Xeon).", "ωB97X-D3(BJ) relaxations of a neutral species, with its vibrations, and its single points in four functionals and with spin–orbit coupling, and its ions at that structure, its Hartree–Fock orbitals and its dipole in small fields, in PySCF (15 atoms): 2,254 s on 8 vCPUs (AMD EPYC).", "ωB97X-D3(BJ) relaxations of a cation, with its vibrations, and its single points in four functionals and with spin–orbit coupling, in PySCF (15 atoms): 867 s on 8 vCPUs (AMD EPYC).", "ωB97X-D3(BJ) relaxations of an anion, with its vibrations, and its single points in four functionals and with spin–orbit coupling, in PySCF (15 atoms): 3,414 s on 8 vCPUs (AMD EPYC).", "ωB97X-D3(BJ) relaxations of a neutral species, with its vibrations, and its single points in four functionals and with spin–orbit coupling, and its ions at that structure, its Hartree–Fock orbitals and its dipole in small fields, in PySCF (7 atoms): 346 s on 4 vCPUs (AMD EPYC).", "ωB97X-D3(BJ) relaxations of a cation, with its vibrations, and its single points in four functionals and with spin–orbit coupling, in PySCF (7 atoms): 206 s on 4 vCPUs (AMD EPYC).", "ωB97X-D3(BJ) relaxations of an anion, with its vibrations, and its single points in four functionals and with spin–orbit coupling, in PySCF (7 atoms): 265 s on 4 vCPUs (AMD EPYC)."]}